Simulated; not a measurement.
{"formula": "RbBeCl3", "space_group": "Cmc2_1", "property": "band gap", "method": {"name": "HSE06, without phonons or spin–orbit coupling, but for the values that name the coupling", "program": "dft"}, "notes": ["HSE06's band edges were sought on its k-mesh, at points where the ground state's bands lie at or near their edges, and where its own levels pointed to a narrower gap. So a place that symmetry doesn't fix is usually taken from those bands, and is only rough.", "Coordinates of k are in the reciprocal axes of the conventional cell."], "caution": "The crystal's structure or ground state is in some doubt; see the notes after the results.", "structure": {"cell": {"a": 6.861, "b": 12.786, "c": 5.731}, "sites": [["Rb", "4a", 0, 0.1321, 0], ["Be", "4a", 0, 0.4259, 0.0963], ["Cl", "4a", 0, 0.4238, 0.4668], ["Cl", "8b", 0.2471, 0.3573, 0.0033]], "relaxed_in": "r²SCAN+rVV10", "starting_structure": "a calculated one from the Alexandria database"}, "values": {"band_gap_eV": 6.91, "gap_type": "indirect", "valence_top_at": "near k = (0, 1, 0.43)", "conduction_bottom_at": "Γ", "least_direct_gap_eV": 7.07, "least_direct_gap_at": "Γ", "band_gap_with_spin_orbit_eV": 6.91}, "ground_state": {"method": "r²SCAN+rVV10", "program": "dft", "energy_above_hull_meV_per_atom": 11, "band_gap_eV": 6.16, "magnetic_order": "none"}, "notes_on_the_results": {"notes": ["Spin–orbit coupling doesn't change the gap in r²SCAN on this structure, and so is taken not to change HSE06's.", "The remaining notes are on the crystal's structure and ground state.", "The crystal lies 11 meV per atom above another structure of this formula, one from OQMD in space group C2/m."], "on_the_method": {"known_error": "In our tests on 19 halides to which it gave over 6 eV, HSE06 was 2 eV narrower than the measured gap on average."}}, "run_times": {"this_property": ["HSE06 single point with band energies (10 atoms, 32 k-points, bands at 3 k-points): 16 s on 16 vCPUs (Intel Xeon).", "r²SCAN single point, 2 runs (10 atoms): 8 s (48 k-points) and 21 s (160 k-points) on 4 vCPUs (Intel Xeon).", "r²SCAN single point with band energies, 3 runs (10 atoms, 48 k-points): from 10 s (bands at 9 k-points) to 26 s (bands at 58 k-points) on 4 vCPUs (Intel Xeon), summing to 46 s.", "r²SCAN+SOC single point with band energies (10 atoms, 48 k-points, with a search for the band edges over many further k-points): 36 s on 16 vCPUs (Intel Xeon).", "Together these used 19 vCPU-minutes.", "Of these, the runs added for a study of the band edges with spin–orbit coupling (methods run: r²SCAN, r²SCAN+SOC) used 15 vCPU-minutes.", "A calculation may also rest on runs that weren't added for it."]}}